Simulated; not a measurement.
{"material": "amorphous SiO₂/largely crystalline HfO₂ with an oxide layer of 75% Ac and 25% Mg", "family": "dipole layers between amorphous silica and largely crystalline hafnia", "design": {"dopant": "Mg", "codopant": "Ac", "share": 75}, "added_cations_1e14_per_cm2": {"Ac": 5.44, "Mg": 1.81}, "method": "Learned potentials made this structure. NEP89 quenched the two films, and PET-MAD relaxed them, and then, with every mass set to 25 u, melted the middle of the stack at 5000 K, held it at 3200 K for 4.5 ps, cooled it to 1400 K in 9 ps and then to 100 K, and relaxed it. r²SCAN at 500 eV (PAW, Γ point, dipole correction) then relaxed it for up to 12 steps, towards 0.12 eV/Å. Atoms tagged 0 stayed where the potentials put them, and those tagged 2 moved as one body. The undoped stacks' and crystalline oxides' values were calculated beforehand in the DFT code, with the same PAW files. A threshold shift is the vacuum step of a blank, which is the same stack with a layer of HfO₂, less this stack's.", "check_against_measurements": "This method missed its check: for six elements, differences between mean shifts were 0.32 V off, where 0.25 was allowed and predicting no change gives 0.44. That supports a large change's direction, and not its size. The other quantities are unchecked. No measured shift was compared for Ac.", "limits": "There is no silicon channel, gate metal or fixed charge, and the layer was put at the interface by hand. The potentials have no explicit long-range electrostatics. PET-MAD's energies favour large dipoles more than r²SCAN's do, so it probably exaggerates differences between layers. The slab's free faces can set its gap. The melt's height is fixed by an assumed volume for each oxide, which the added thickness mostly repeats.", "note": "This is one small glass. Its step scatters from glass to glass by 0.6 to 1.2 V, depending on the layer, so only the mean of many is a prediction. A state's shares are as the DFT code divides it among the atoms, and another division would give other shares.", "zero_of_the_shifts": "The blank only adds HfO₂ to HfO₂, which should shift nothing, yet its vacuum step lies 0.26 ± 0.05 V from that of the stack with no layer, for an unknown cause. So the zero of these shifts is unsure by about that much, and those from the blank were mostly more negative than the measured ones.", "threshold_shift_of_all_cells_V": {"mean": -0.437, "standard_error": 0.076, "cells": 127, "mean_from_the_stack_with_no_layer": -0.168}, "r2SCAN": {"vacuum_step_hafnia_less_silica_eV": -0.399, "slab_gap_eV": 4.252, "highest_filled_state_shares": {"O": 0.96, "Si": 0.0, "Hf": 0.04, "Mg": 0.0, "Ac": 0.0}, "lowest_empty_state_shares": {"O": 0.41, "Si": 0.0, "Hf": 0.58, "Mg": 0.0, "Ac": 0.01}, "threshold_shift_V": -1.126, "largest_force_left_eV_per_angstrom": 0.078, "dopants": {"Ac": {"effective_coordination_number": 5.88, "oxygen_bond_angstrom": 2.541, "share_of_its_oxygens_on_Si": 0.52, "share_of_its_oxygens_on_Hf": 0.48}, "Mg": {"effective_coordination_number": 3.97, "oxygen_bond_angstrom": 2.001, "share_of_its_oxygens_on_Si": 0.5, "share_of_its_oxygens_on_Hf": 0.5}}, "Si_O_Si_bridges": 41, "oxygens_on_one_Si": 14, "O_O_bonds": 0}, "structure_from_the_learned_potentials": {"cell_angstrom": [10.5, 10.5, 29.0], "elements": "O Si Si O O O Si O O O O Si O Si Si O Si Si O O O Si Si O O O O O O O O O Si O O O Si Si O O O Si O O O O Si O Si O Si O O O O Si O O Si Si O O Si Si O O Si O Si O O O Hf O O Hf O O Hf O O O Hf Hf Hf O O Hf O O Hf O O Hf O O O Hf O O O O O O Hf Hf O O O O O O O O O O O Hf Hf O O O O O O Hf Hf O O Hf O O Hf Hf Hf O O O O Hf O Hf Hf Hf Mg O O O O O Ac Ac Ac Ac Mg O O O Ac O O O Ac", "tags": "1101111001111010111110111011011110010100000000110000011001111100100100001221221122211221221112221111111221112112122212211121221222112222211112211111111111111111111", "positions_angstrom": [[1.472, 2.768, 9.719], [0.374, 9.647, 8.629], [0.545, 3.571, 8.664], [0.108, 1.102, 11.57], [10.102, 4.46, 9.697], [8.71, 2.572, 10.796], [5.59, 6.384, 13.807], [4.433, 6.752, 5.077], [5.133, 9.379, 5.573], [6.386, 8.9, 9.554], [4.926, 5.483, 9.385], [8.695, 4.154, 10.506], [0.623, 4.19, 12.76], [8.955, 9.348, 6.714], [3.709, 10.42, 11.574], [5.259, 4.156, 5.133], [9.706, 7.609, 10.686], [0.522, 7.058, 13.162], [2.455, 8.626, 15.193], [2.698, 1.219, 11.394], [8.542, 5.017, 11.85], [8.358, 6.497, 7.967], [1.947, 9.426, 13.9], [6.141, 4.876, 13.406], [5.113, 6.376, 15.343], [4.256, 7.725, 7.514], [8.811, 6.743, 9.549], [0.537, 8.676, 13.407], [6.817, 6.023, 7.891], [3.757, 3.686, 13.096], [8.654, 8.116, 11.774], [6.067, 2.628, 12.202], [5.539, 10.219, 9.284], [9.848, 2.943, 7.69], [9.446, 10.3, 7.928], [2.906, 9.425, 12.564], [4.066, 5.213, 5.511], [1.331, 1.329, 10.512], [5.896, 3.523, 7.543], [5.955, 1.586, 5.618], [10.474, 4.151, 5.4], [6.244, 3.152, 5.997], [1.408, 8.662, 7.751], [2.59, 8.597, 5.51], [10.284, 9.016, 5.788], [8.441, 7.936, 7.287], [5.338, 3.452, 13.409], [9.227, 2.425, 13.462], [6.064, 0.06, 6.231], [7.864, 3.404, 5.811], [1.165, 8.214, 6.218], [2.559, 4.74, 5.063], [1.379, 4.453, 7.567], [6.17, 1.019, 10.083], [1.255, 0.338, 9.249], [1.242, 4.994, 6.015], [0.971, 6.608, 6.046], [2.69, 6.445, 9.352], [9.127, 1.652, 12.058], [6.355, 1.129, 11.686], [4.073, 9.942, 10.063], [7.267, 4.358, 9.701], [9.262, 3.897, 6.475], [3.867, 6.323, 8.304], [7.848, 0.607, 12.153], [5.434, 0.229, 7.731], [4.122, 8.143, 5.916], [0.407, 6.823, 11.506], [6.134, 4.733, 8.605], [9.126, 5.378, 7.117], [7.634, 10.082, 6.074], [3.843, 5.244, 7.11], [6.419, 3.254, 16.56], [5.474, 7.628, 22.12], [5.473, 10.351, 21.926], [2.269, 3.216, 18.108], [8.973, 7.627, 22.118], [7.225, 5.142, 23.881], [1.944, 7.032, 19.353], [6.741, 3.3, 19.784], [8.976, 10.351, 21.927], [0.223, 2.701, 23.931], [8.974, 3.849, 23.508], [8.775, 6.427, 19.47], [9.39, 4.405, 17.016], [3.723, 5.142, 23.881], [8.972, 2.377, 22.118], [5.244, 8.181, 19.645], [3.723, 7.95, 23.933], [7.223, 2.7, 23.937], [8.986, 2.446, 19.297], [0.076, 1.242, 20.269], [2.794, 3.592, 16.294], [8.975, 9.098, 23.51], [0.224, 7.95, 23.933], [0.224, 10.392, 23.884], [0.246, 3.05, 17.977], [5.4, 4.748, 19.709], [4.553, 6.659, 12.566], [8.58, 6.274, 17.466], [7.61, 1.059, 20.212], [5.771, 10.014, 19.212], [0.59, 9.21, 19.432], [0.222, 5.142, 23.881], [1.974, 3.848, 23.508], [9.358, 4.482, 13.711], [5.795, 4.814, 17.65], [1.48, 0.363, 14.469], [7.223, 10.391, 23.884], [3.768, 1.048, 20.35], [1.484, 7.608, 17.516], [8.975, 5.102, 21.924], [9.118, 4.462, 19.196], [1.974, 10.35, 21.926], [5.474, 5.102, 21.925], [5.474, 2.377, 22.121], [6.856, 6.439, 20.195], [5.474, 3.848, 23.508], [7.223, 6.513, 22.408], [8.844, 9.178, 15.616], [8.212, 2.772, 17.393], [0.161, 6.655, 20.226], [1.974, 2.376, 22.119], [6.798, 7.445, 13.625], [3.724, 2.701, 23.934], [3.723, 1.262, 22.409], [5.577, 1.547, 19.537], [7.224, 7.95, 23.935], [1.973, 5.102, 21.925], [1.974, 9.098, 23.509], [5.762, 7.739, 17.825], [3.246, 8.791, 19.495], [0.223, 6.512, 22.407], [5.474, 9.098, 23.51], [0.222, 1.262, 22.408], [1.973, 7.628, 22.117], [3.724, 10.392, 23.885], [9.128, 0.431, 18.17], [3.969, 6.448, 20.146], [2.135, 0.023, 19.771], [5.843, 1.576, 17.54], [7.223, 1.262, 22.41], [3.723, 6.513, 22.407], [9.286, 9.957, 19.907], [6.625, 6.33, 16.738], [0.098, 4.343, 15.413], [5.135, 0.219, 12.321], [2.103, 1.037, 18.079], [8.302, 8.453, 19.12], [7.888, 4.472, 15.54], [2.646, 5.347, 11.498], [7.131, 9.812, 17.138], [2.729, 6.259, 15.971], [1.74, 2.732, 14.301], [8.586, 8.253, 13.878], [2.176, 5.261, 18.398], [1.902, 6.393, 13.613], [5.562, 2.728, 14.837], [6.531, 7.188, 11.065], [9.699, 6.558, 13.934], [10.403, 8.787, 9.887], [4.104, 3.302, 19.244], [0.514, 9.686, 16.71]]}, "structure_after_r2SCAN": {"cell_angstrom": [10.5, 10.5, 29.0], "elements": "O Si Si O O O Si O O O O Si O Si Si O Si Si O O O Si Si O O O O O O O O O Si O O O Si Si O O O Si O O O O Si O Si O Si O O O O Si O O Si Si O O Si Si O O Si O Si O O O Hf O O Hf O O Hf O O O Hf Hf Hf O O Hf O O Hf O O Hf O O O Hf O O O O O O Hf Hf O O O O O O O O O O O Hf Hf O O O O O O Hf Hf O O Hf O O Hf Hf Hf O O O O Hf O Hf Hf Hf Mg O O O O O Ac Ac Ac Ac Mg O O O Ac O O O Ac", "tags": "1101111001111010111110111011011110010100000000110000011001111100100100001221221122211221221112221111111221112112122212211121221222112222211112211111111111111111111", "positions_angstrom": [[1.482, 2.764, 9.706], [0.379, 9.653, 8.621], [0.545, 3.571, 8.664], [0.15, 1.054, 11.533], [10.106, 4.459, 9.68], [8.761, 2.538, 10.764], [5.527, 6.33, 13.701], [4.433, 6.752, 5.077], [5.133, 9.379, 5.573], [6.402, 8.787, 9.44], [4.913, 5.465, 9.37], [8.709, 4.12, 10.49], [0.624, 4.096, 12.625], [8.955, 9.348, 6.714], [3.759, 10.39, 11.527], [5.259, 4.156, 5.133], [9.704, 7.624, 10.655], [0.526, 7.028, 13.09], [2.552, 8.5, 15.102], [2.734, 1.18, 11.344], [8.54, 4.997, 11.814], [8.358, 6.497, 7.967], [2.039, 9.325, 13.839], [6.131, 4.859, 13.23], [5.065, 6.21, 15.226], [4.256, 7.725, 7.514], [8.848, 6.733, 9.521], [0.596, 8.634, 13.35], [6.817, 6.023, 7.891], [3.788, 3.604, 12.919], [8.647, 8.111, 11.738], [6.144, 2.624, 12.024], [5.592, 10.136, 9.25], [9.848, 2.943, 7.69], [9.446, 10.3, 7.928], [2.974, 9.368, 12.49], [4.066, 5.213, 5.511], [1.362, 1.309, 10.479], [5.896, 3.523, 7.543], [5.955, 1.586, 5.618], [10.474, 4.151, 5.4], [6.244, 3.152, 5.997], [1.408, 8.662, 7.751], [2.59, 8.597, 5.51], [10.284, 9.016, 5.788], [8.441, 7.936, 7.287], [5.371, 3.419, 13.224], [9.288, 2.355, 13.44], [6.064, 0.06, 6.231], [7.864, 3.404, 5.811], [1.165, 8.214, 6.218], [2.559, 4.74, 5.063], [1.379, 4.453, 7.567], [6.287, 0.904, 10.028], [1.279, 0.348, 9.195], [1.242, 4.994, 6.015], [0.971, 6.608, 6.046], [2.649, 6.462, 9.282], [9.17, 1.608, 12.029], [6.418, 1.091, 11.621], [4.127, 9.915, 10.023], [7.279, 4.345, 9.682], [9.262, 3.897, 6.475], [3.867, 6.323, 8.304], [7.89, 0.573, 12.134], [5.434, 0.229, 7.731], [4.122, 8.143, 5.916], [0.392, 6.812, 11.439], [6.134, 4.733, 8.605], [9.126, 5.378, 7.117], [7.634, 10.082, 6.074], [3.843, 5.244, 7.11], [6.431, 3.127, 16.371], [5.424, 7.416, 21.926], [5.423, 10.14, 21.732], [2.239, 3.047, 17.986], [8.923, 7.416, 21.924], [7.175, 4.93, 23.687], [1.887, 6.87, 19.194], [6.718, 3.133, 19.619], [8.926, 10.139, 21.733], [0.173, 2.489, 23.737], [8.923, 3.637, 23.314], [8.728, 6.289, 19.285], [9.399, 4.277, 16.875], [3.672, 4.93, 23.687], [8.922, 2.165, 21.924], [5.199, 8.031, 19.471], [3.673, 7.738, 23.739], [7.173, 2.488, 23.742], [8.938, 2.289, 19.11], [0.023, 1.069, 20.094], [2.815, 3.403, 16.195], [8.925, 8.886, 23.316], [0.174, 7.738, 23.739], [0.174, 10.181, 23.69], [0.207, 2.905, 17.848], [5.38, 4.586, 19.522], [4.52, 6.624, 12.449], [8.562, 6.141, 17.298], [7.551, 0.877, 20.032], [5.676, 9.876, 19.003], [0.52, 9.048, 19.262], [0.172, 4.931, 23.687], [1.924, 3.636, 23.314], [9.408, 4.428, 13.643], [5.814, 4.654, 17.484], [1.564, 0.26, 14.41], [7.173, 10.179, 23.69], [3.707, 0.876, 20.168], [1.404, 7.43, 17.38], [8.925, 4.89, 21.73], [9.062, 4.318, 19.018], [1.924, 10.139, 21.732], [5.424, 4.89, 21.731], [5.424, 2.165, 21.927], [6.815, 6.237, 20.016], [5.424, 3.637, 23.314], [7.173, 6.301, 22.214], [8.787, 9.1, 15.473], [8.208, 2.638, 17.198], [0.107, 6.476, 20.052], [1.924, 2.164, 21.924], [6.737, 7.4, 13.571], [3.674, 2.489, 23.74], [3.673, 1.05, 22.215], [5.517, 1.397, 19.345], [7.174, 7.738, 23.741], [1.923, 4.89, 21.731], [1.924, 8.886, 23.315], [5.705, 7.579, 17.668], [3.197, 8.618, 19.328], [0.173, 6.3, 22.213], [5.424, 8.886, 23.316], [0.172, 1.05, 22.214], [1.923, 7.416, 21.923], [3.673, 10.18, 23.69], [9.057, 0.283, 17.974], [3.941, 6.275, 19.969], [2.081, -0.162, 19.581], [5.811, 1.474, 17.352], [7.173, 1.05, 22.216], [3.673, 6.301, 22.213], [9.211, 9.809, 19.698], [6.599, 6.196, 16.576], [0.177, 4.31, 15.314], [5.169, 0.238, 12.279], [2.057, 0.874, 17.916], [8.187, 8.3, 18.998], [7.935, 4.348, 15.359], [2.589, 5.279, 11.41], [7.006, 9.693, 16.924], [2.672, 6.064, 15.863], [1.801, 2.61, 14.151], [8.529, 8.164, 13.791], [2.131, 5.086, 18.278], [1.883, 6.315, 13.511], [5.603, 2.653, 14.626], [6.563, 7.063, 11.031], [9.703, 6.515, 13.849], [10.402, 8.819, 9.885], [4.084, 3.132, 19.086], [0.458, 9.557, 16.531]]}, "run_times": ["melt and quench of 2 cells with the learned potential PET-MAD, 64 runs (163 atoms): 2,132 to 4,833 s each on 4 vCPUs (AMD EPYC, Intel Xeon).", "r²SCAN relaxation, 127 runs (163 atoms): 269 to 2,180 s each on 16 vCPUs (AMD EPYC, Intel Xeon).", "HSE06 single point, 4 runs (163 atoms): 701 to 1,604 s each on 16 vCPUs (AMD EPYC, Intel Xeon)."]}